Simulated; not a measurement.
{"formula": "USi3", "space_group": "Pm-3m", "property": "formation and cohesive energy", "units": {"formation energy": "eV per atom", "cohesive energy": "eV per atom"}, "notes": ["The measured volume is a single paper's, mostly at room temperature, and other papers' can differ from it by 1 or 2%.", "These energies are for 0 K, without zero-point motion, and without spin–orbit coupling unless their method names it.", "The starting structure is a measured one from the Crystallography Open Database, with 4 atoms in the primitive cell.", "Each ground state has the lowest of a few collinear magnetic orders, which needn't be the real crystal's.", "A method without structure_from relaxed the crystal itself. Its time sums all of its runs on this crystal, with any search of magnetic orders. A method with structure_from starts from that ground state, whose runs its time leaves out, and so does one with relaxed_again_from, which then relaxes the crystal by its own method. Runs on elements and free atoms, which many crystals share, are mostly left out too. Machines differ, so like runs' times can differ severalfold. K-points are counted before symmetry."], "calculated": {"learned potentials": [{"method": "MACE-MPA-0 (a learned potential that was trained on PBE), at its own relaxed structure and not DFT's", "program": "UPET 0.3.1; MACE 0.3.16; ASE 3.30", "values": {"formation energy": -0.38}, "vCPU_hours": 0.2, "longest_run": "The learned potentials MACE-MPA-0, PET-OMat and PET-OMATPES, relaxation in each (6 atoms): 30 s on 4 vCPUs (AMD EPYC)", "time_is_shared_with": ["PET-OMATPES", "PET-OMat"]}, {"method": "PET-OMat (a learned potential that was trained on PBE), at its own relaxed structure and not DFT's", "program": "UPET 0.3.1; MACE 0.3.16; ASE 3.30", "values": {"formation energy": -0.366}, "vCPU_hours": 0.2, "longest_run": "The learned potentials MACE-MPA-0, PET-OMat and PET-OMATPES, relaxation in each (6 atoms): 30 s on 4 vCPUs (AMD EPYC)", "time_is_shared_with": ["PET-OMATPES", "MACE-MPA-0"]}, {"method": "PET-OMATPES (a learned potential that was trained on r²SCAN), at its own relaxed structure and not DFT's", "program": "UPET 0.3.1; MACE 0.3.16; ASE 3.30", "values": {"formation energy": -0.285}, "vCPU_hours": 0.2, "longest_run": "The learned potentials MACE-MPA-0, PET-OMat and PET-OMATPES, relaxation in each (6 atoms): 30 s on 4 vCPUs (AMD EPYC)", "time_is_shared_with": ["PET-OMat", "MACE-MPA-0"]}], "the local density approximation": [{"method": "LDA", "program": "our DFT code", "notes": ["Its PAW files were made for PBE, and in tests two programs' LDA formation energies typically differed by 0.01 eV per atom, and by 0.02 in oxides."], "values": {"formation energy": -0.395}, "volume_above_measured_percent": -5.1, "magnetic_order": "none", "vCPU_hours": 0.074, "longest_run": "Our DFT code, LDA relaxation (4 atoms, 3,456 k-points, 4 steps): 15 s on 4 vCPUs (Intel Xeon)"}], "GGAs": [{"method": "AM05", "program": "VASP 6.6.1", "values": {"formation energy": -0.488}, "volume_above_measured_percent": -4.9, "magnetic_order": "none"}, {"method": "BLYP", "program": "our DFT code", "values": {"formation energy": -0.095}, "volume_above_measured_percent": 7.0, "magnetic_order": "none", "vCPU_hours": 0.079, "longest_run": "Our DFT code, BLYP relaxation (4 atoms, 3,456 k-points, 4 steps): 17 s on 4 vCPUs (Intel Xeon)"}, {"method": "PBE", "program": "VASP 6.6.1", "values": {"formation energy": -0.384}, "volume_above_measured_percent": -1.0, "magnetic_order": "none"}, {"method": "PBE", "program": "our DFT code", "values": {"formation energy": -0.378}, "volume_above_measured_percent": -0.8, "magnetic_order": "none", "vCPU_hours": 0.072, "longest_run": "Our DFT code, PBE relaxation (4 atoms, 3,456 k-points, 4 steps): 15 s on 4 vCPUs (Intel Xeon)"}, {"method": "PBEsol", "program": "our DFT code", "values": {"formation energy": -0.436}, "volume_above_measured_percent": -3.8, "magnetic_order": "none", "vCPU_hours": 0.078, "longest_run": "Our DFT code, PBEsol relaxation (4 atoms, 3,456 k-points, 4 steps): 15 s on 4 vCPUs (Intel Xeon)"}, {"method": "PBEsol", "program": "VASP 6.6.1", "values": {"formation energy": -0.445}, "volume_above_measured_percent": -3.8, "magnetic_order": "none"}, {"method": "revPBE", "program": "our DFT code", "values": {"formation energy": -0.366}, "volume_above_measured_percent": 0.2, "magnetic_order": "none", "vCPU_hours": 0.072, "longest_run": "Our DFT code, revPBE relaxation (4 atoms, 3,456 k-points, 4 steps): 14 s on 4 vCPUs (Intel Xeon)"}, {"method": "RPBE", "program": "our DFT code", "values": {"formation energy": -0.361}, "volume_above_measured_percent": 0.6, "magnetic_order": "none", "vCPU_hours": 0.078, "longest_run": "Our DFT code, RPBE relaxation (4 atoms, 3,456 k-points, 4 steps): 15 s on 4 vCPUs (Intel Xeon)"}], "GGAs with dispersion forces": [{"method": "BEEF-vdW", "program": "VASP 6.6.1", "values": {"formation energy": -0.37}, "volume_above_measured_percent": -1.0, "magnetic_order": "none"}, {"method": "optB86b-vdW", "program": "VASP 6.6.1", "values": {"formation energy": -0.362}, "volume_above_measured_percent": -1.0, "magnetic_order": "none"}, {"method": "optB88-vdW", "program": "VASP 6.6.1", "values": {"formation energy": -0.263}, "volume_above_measured_percent": 1.7, "magnetic_order": "none"}, {"method": "PBE+D3", "program": "our DFT code", "values": {"formation energy": -0.462}, "volume_above_measured_percent": -4.6, "magnetic_order": "none", "vCPU_hours": 0.092, "longest_run": "Our DFT code, PBE+D3 single point (8 atoms, 432 k-points, spin-polarised, light settings): 19 s on 4 vCPUs (Intel Xeon)"}, {"method": "rev-vdW-DF2", "program": "VASP 6.6.1", "values": {"formation energy": -0.36}, "volume_above_measured_percent": -0.9, "magnetic_order": "none"}, {"method": "revPBE+D3", "program": "our DFT code", "values": {"formation energy": -0.54}, "volume_above_measured_percent": -6.9, "magnetic_order": "none", "vCPU_hours": 0.073, "longest_run": "Our DFT code, revPBE+D3 single point (8 atoms, 432 k-points, spin-polarised, light settings): 14 s on 4 vCPUs (Intel Xeon)"}, {"method": "rVV10", "program": "VASP 6.6.1", "values": {"formation energy": -0.292}, "volume_above_measured_percent": 1.7, "magnetic_order": "none"}, {"method": "vdW-DF-cx", "program": "VASP 6.6.1", "values": {"formation energy": -0.407}, "volume_above_measured_percent": -2.3, "magnetic_order": "none"}, {"method": "vdW-DF2", "program": "VASP 6.6.1", "values": {"formation energy": -0.067}, "volume_above_measured_percent": 9.8, "magnetic_order": "none"}, {"method": "vdW-DF3-opt2", "program": "VASP 6.6.1", "values": {"formation energy": -0.367}, "volume_above_measured_percent": -1.2, "magnetic_order": "none"}, {"method": "BEEF-vdW, with its ensemble's spread", "program": "VASP 6.6.1", "relaxed_again_from": "r²SCAN", "uncertainty_of_the_calculation": {"formation energy": 0.22}, "values": {"formation energy": -0.37}}], "meta-GGAs": [{"method": "LAK", "program": "VASP 6.6.1", "values": {"formation energy": -0.216}, "volume_above_measured_percent": 0.9, "magnetic_order": "antiferromagnetic", "notes_on_the_results": {"notes": ["Its formation energy is from distorted γ-U (space group Fmmm, antiferromagnetic in LAK, unlike the real metal; LAK puts this form 40 meV per atom lower than α-U) and Si (space group Fd-3m)."]}}, {"method": "OFR2", "program": "VASP 6.6.1", "notes": ["In our tests this functional took one or more elements, which it isn't run on, to energies that seem too low by over 0.1 eV per atom. A compound could do the same."], "values": {"formation energy": -0.304}, "volume_above_measured_percent": -3.0, "magnetic_order": "none"}, {"method": "revTPSS", "program": "VASP 6.6.1", "notes": ["In our tests this functional took one or more elements, which it isn't run on, to energies that seem too low by over 0.1 eV per atom. A compound could do the same."], "values": {"formation energy": -0.499}, "volume_above_measured_percent": -4.4, "magnetic_order": "none"}, {"method": "r²SCAN", "program": "our DFT code", "values": {"formation energy": -0.307, "cohesive energy": 5.17}, "volume_above_measured_percent": -0.8, "magnetic_order": "antiferromagnetic", "vCPU_hours": 0.56, "longest_run": "Our DFT code, r²SCAN single point (8 atoms, 648 k-points, spin-polarised): 39 s on 4 vCPUs (AMD EPYC)"}, {"method": "r²SCAN+D3", "program": "our DFT code", "values": {"formation energy": -0.341}, "volume_above_measured_percent": -2.7, "magnetic_order": "antiferromagnetic", "vCPU_hours": 0.82, "longest_run": "Our DFT code, r²SCAN+D3 relaxation (8 atoms, 1,728 k-points, spin-polarised, 4 steps): 44 s on 16 vCPUs (AMD EPYC)"}, {"method": "r²SCAN+D4", "program": "our DFT code", "values": {"formation energy": -0.336}, "volume_above_measured_percent": -2.1, "magnetic_order": "antiferromagnetic", "vCPU_hours": 0.74, "longest_run": "Our DFT code, r²SCAN+D4 single point (8 atoms, 432 k-points, spin-polarised, light settings): 43 s on 4 vCPUs (Intel Xeon)"}, {"method": "r²SCAN+rVV10", "program": "our DFT code", "values": {"formation energy": -0.316, "cohesive energy": 5.43}, "volume_above_measured_percent": -1.6, "magnetic_order": "antiferromagnetic", "vCPU_hours": 0.96, "longest_run": "Our DFT code, r²SCAN+rVV10 single point (8 atoms, 432 k-points, spin-polarised, light settings): 60 s on 4 vCPUs (Intel Xeon)"}, {"method": "r²SCAN-L", "program": "VASP 6.6.1", "notes": ["In our tests this functional took one or more elements, which it isn't run on, to energies that seem too low by over 0.1 eV per atom. A compound could do the same."], "values": {"formation energy": -0.252}, "volume_above_measured_percent": -0.6, "magnetic_order": "none"}, {"method": "r²SCAN+rVV10, corrected for spin–orbit coupling", "program": "our DFT code", "structure_from": "r²SCAN+rVV10", "spin_orbit_shift_from": {"formation energy": "r²SCAN+rVV10+SOC in our DFT code"}, "values": {"formation energy": -0.346}, "vCPU_hours": 0.31, "longest_run": "Our DFT code, r²SCAN+rVV10+SOC single point with density of states (8 atoms, 144 k-points, 1,152-point k-mesh for the density of states): 69 s on 16 vCPUs (AMD EPYC)"}, {"method": "r²SCAN, corrected for spin–orbit coupling", "program": "our DFT code", "structure_from": "r²SCAN", "spin_orbit_shift_from": {"formation energy": "r²SCAN+SOC in our DFT code"}, "values": {"formation energy": -0.335}, "vCPU_hours": 0.4, "longest_run": "Our DFT code, r²SCAN+SOC single point with density of states (8 atoms, 144 k-points, 1,152-point k-mesh for the density of states): 91 s on 16 vCPUs (AMD EPYC)"}], "hybrid functionals": [{"method": "B3LYP", "program": "our DFT code", "notes": ["Elemental U has several states of the f electrons in B3LYP, and we haven't checked that the lowest is found. So a formation energy is less sure than usual."], "values": {"formation energy": -0.157}, "volume_above_measured_percent": 6.1, "magnetic_order": "antiferromagnetic", "vCPU_hours": 10, "longest_run": "Our DFT code, B3LYP relaxation (8 atoms, 216 k-points, spin-polarised, 7 steps): 20 min on 16 vCPUs (Intel Xeon)"}, {"method": "HSE06", "program": "our DFT code", "notes": ["Elemental U has several states of the f electrons in HSE06, and we haven't checked that the lowest is found. So a formation energy is less sure than usual."], "values": {"formation energy": -0.424}, "volume_above_measured_percent": -1.2, "magnetic_order": "antiferromagnetic", "vCPU_hours": 4.7, "longest_run": "Our DFT code, HSE06 relaxation (8 atoms, 216 k-points, spin-polarised, 4 steps): 8.6 min on 16 vCPUs (AMD EPYC)"}, {"method": "HSE06+D3", "program": "our DFT code", "notes": ["Elemental U has several states of the f electrons in HSE06+D3, and we haven't checked that the lowest is found. So a formation energy is less sure than usual."], "values": {"formation energy": -0.489}, "volume_above_measured_percent": -6.5, "magnetic_order": "antiferromagnetic", "vCPU_hours": 4.5, "longest_run": "Our DFT code, HSE06+D3 relaxation (8 atoms, 216 k-points, spin-polarised, 5 steps): 6.9 min on 16 vCPUs (Intel Xeon)"}, {"method": "HSEsol", "program": "our DFT code", "notes": ["Elemental U has several states of the f electrons in HSEsol, and we haven't checked that the lowest is found. So a formation energy is less sure than usual."], "values": {"formation energy": -0.438}, "volume_above_measured_percent": -3.4, "magnetic_order": "antiferromagnetic", "vCPU_hours": 4.2, "longest_run": "Our DFT code, HSEsol relaxation (8 atoms, 216 k-points, spin-polarised, 5 steps): 7.6 min on 16 vCPUs (AMD EPYC)"}, {"method": "PBE0", "program": "our DFT code", "notes": ["Elemental U has several states of the f electrons in PBE0, and we haven't checked that the lowest is found. So a formation energy is less sure than usual."], "values": {"formation energy": -0.433}, "volume_above_measured_percent": -1.5, "magnetic_order": "antiferromagnetic", "vCPU_hours": 7.6, "longest_run": "Our DFT code, PBE0 relaxation (8 atoms, 216 k-points, spin-polarised, 4 steps): 11 min on 16 vCPUs (AMD EPYC)"}, {"method": "r²SCAN0", "program": "our DFT code", "notes": ["Elemental U has several states of the f electrons in r²SCAN0, and we haven't checked that the lowest is found. So a formation energy is less sure than usual."], "values": {"formation energy": -0.466}, "volume_above_measured_percent": 0.8, "magnetic_order": "antiferromagnetic", "vCPU_hours": 7.3, "longest_run": "Our DFT code, r²SCAN0 relaxation (8 atoms, 216 k-points, spin-polarised, 5 steps): 15 min on 16 vCPUs (Intel Xeon)"}, {"method": "r²SCANh", "program": "our DFT code", "notes": ["Elemental U has several states of the f electrons in r²SCANh, and we haven't checked that the lowest is found. So a formation energy is less sure than usual."], "values": {"formation energy": -0.361}, "volume_above_measured_percent": -0.8, "magnetic_order": "antiferromagnetic", "vCPU_hours": 3.8, "longest_run": "Our DFT code, r²SCANh relaxation (8 atoms, 216 k-points, spin-polarised, 4 steps): 6.2 min on 16 vCPUs (AMD EPYC)"}, {"method": "HSE06, corrected for spin–orbit coupling", "program": "our DFT code", "structure_from": "HSE06", "spin_orbit_shift_from": {"formation energy": "r²SCAN+SOC in our DFT code"}, "notes": ["Elemental U has several states of the f electrons in HSE06, and we haven't checked that the lowest is found. So a formation energy is less sure than usual."], "values": {"formation energy": -0.452}, "vCPU_hours": 0.2, "longest_run": "Our DFT code, r²SCAN+SOC single point with density of states (8 atoms, 144 k-points, 1,152-point k-mesh for the density of states): 44 s on 16 vCPUs (AMD EPYC)"}]}, "without_a_value": [{"methods": ["r²SCAN in ABINIT"], "why": "Our set-up doesn't run it."}, {"methods": ["AFQMC on cohesion, on r²SCAN in our DFT code"], "why": "Our set-up doesn't run it: This set-up of AFQMC has no energy for a free atom of U."}, {"methods": ["diffusion Monte Carlo on cohesion, on r²SCAN in our DFT code"], "why": "Our set-up doesn't run it: This tool has no energy for a free atom of U."}, {"methods": ["the RPA on formation and cohesion, on r²SCAN in our DFT code"], "why": "It gave no result. Started afresh, as the RPA's runs are, r²SCAN didn't reach the state that it was relaxed in. It changed one U atom's moment from 1.1 to 0.0 μB."}]}